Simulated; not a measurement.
{"material": "I4₁/amd Sn(100) on P4/mmm FePt(001)", "family": "joints between two conductors", "design": {"substrate": "FePt", "film": "Sn", "fit": 1}, "method": "One abrupt interface between two stoichiometric slabs in vacuum, at 0 K, with the film strained to the substrate. Indices are on the axes of each space group's standard setting. Each crystal was relaxed beforehand in r²SCAN+rVV10 in VASP. The learned potential PET-MAD ranked its faces and endings, and with D3 chose the arrangement, and but for magnetic metals and some other magnets set the film's thinning and inner displacements and each slab's far face, which DFT holds as they are. r²SCAN+rVV10 in our DFT code (PAW, 480 eV, dipole correction) relaxed up to 6 Å on each side of the interface, and the same atoms of each slab alone, for up to three pairs of endings. The values are those of the pair with the highest work of separation less the cost of its two cuts, which is the potential's less what the bare slabs gain in DFT.", "check_against_measurements": {"summary": "The works were compared with published values for 30 pairs. The 6 pairs of solid elements, whose values rest on estimated surface energies, were 0.27 J/m² off (root mean square), but the 24 of a metal on a carbide, nitride or boride, mostly measured as liquid drops and then raised by 28% (the median by which the solid metals' calculated surface energies exceed their liquids' measured surface tensions), were 1.3 J/m² too high on average, and their differences hardly beat predicting none (1.15 against 1.26 J/m²). The work functions of 41 faces, nearly all of elements, were 0.31 eV off, and 0.11 eV too low on average. Works between other compounds, and the distance, are unchecked. About a fifth of the library was added after this comparison: most of its magnets, ordered alloys and semimetals, every crystal of over 24 atoms, and those with Pr, Nd or a noble gas.", "properties": {"work of separation": {"bar": "missed, with an error in a change of 1.18 J/m², against a bar of 0.45 and 1.44 for predicting no change", "least_change_taken_as_resolved": "1.45 J/m²"}, "contact potential": {"bar": "missed, with an error in a change of 0.41 eV, against a bar of 0.30 and 0.82 for predicting no change", "least_change_taken_as_resolved": "0.45 eV"}}}, "warnings": ["Nothing tests how far the two crystals would react in time, or whether this interface could be grown. Other faces, endings or oxygen contents can give very different values."], "caution": "Some of these results are doubtful; see the notes after them.", "substrate": {"formula": "FePt", "space_group": "P4/mmm", "lattice_lengths_A": [2.727, 2.727, 3.709], "face": "(001)", "cells_in_the_ending": 1, "outer_planes_before_relaxing": "Fe, Pt at 1.9 Å", "on_the_relaxed_bare_face": "each element's outermost atom lies at a depth of 0.0 Å for Fe and 1.8 Å for Pt", "bare_work_function_eV": 4.54}, "film": {"formula": "Sn", "space_group": "I4_1/amd", "lattice_lengths_A": [5.836, 5.836, 3.185], "face": "(100)", "cells_in_the_ending": 1, "outer_planes_before_relaxing": "Sn₂, Sn₂ at 2.9 Å", "note": "The lattice lengths are the unstrained crystal's, and the bare levels the strained film's.", "bare_work_function_eV": 4.04}, "fit": "2 cells of Sn(100) on 5 of FePt(001), with [001] along [120], in 37.2 Å² and 56 atoms; the film is strained by +4.5% and −4.3% in the plane and +0.3% along its normal", "values": {"work_of_separation_J_per_m2": 2.83, "shortest_distance_across_A": 2.64, "contact_potential_eV": -0.5}, "standard_errors": {"work_of_separation_J_per_m2": 0.02, "contact_potential_eV": 0.33, "shortest_distance_across_A": 0.03}, "definitions": {"work_of_separation_J_per_m2": "The energy to part the interface into two relaxed slabs, with the film still strained.", "shortest_distance_across_A": "The shortest distance between an atom of the substrate and one of the film.", "contact_potential_eV": "The film's work function less the substrate's, on the bare faces that join.", "standard_errors": "Rough allowances for tied endings, a field in a slab, charge in r²SCAN's bands or a semimetal's gap on the k-mesh. They aren't statistical, and leave out the method's own error."}, "search": ["the learned potential PET-MAD, with D3's dispersion, relaxed 32 placings of 2 pairs of endings, and has a work of separation of 4.00 J/m² for this one", "FePt ends, before relaxing and in one cell of its face, in Fe, Pt at 1.9 Å", "Sn ends, before relaxing and in one cell of its face, in Sn₂, Sn₂ at 2.9 Å", "the potential has no spin, and was given Cr in place of Fe", "in the search, ferromagnetic FePt kept its bulk's structure throughout"], "other_endings": ["in the same DFT with FePt ending in Pt, Fe at 1.9 Å, which ranks 0.01 J/m² behind: contact potential −1.17 eV and work of separation 2.78 J/m², with a bare work function of 5.20 eV for FePt and Sn–Pt nearest across (its joined cell's furthest atom, of Sn, moved 0.92 Å; less sure, for a slab that may have changed form)", "another pair of endings ties with the first, in this ranking or in the potential's alone, so its values could have come first"], "bonding": "shortest distance across 2.64 Å (Sn–Fe, the film's atom first); contacts within 1.17 times their covalent radii and 0.7 Å of both atoms' shortest: Sn–Fe 43.0 per nm² at 2.64–3.09 Å", "structure": {"cell_A": [[2.727, 5.454, 0.0], [-5.454, 2.727, 0.0], [0.0, 0.0, 38.4]], "symbols": "Pt Fe Pt Fe Pt Fe Pt Fe Pt Fe Pt Fe Pt Fe Pt Fe Pt Fe Pt Fe Pt Fe Pt Fe Pt Fe Pt Fe Pt Fe Pt Fe Pt Fe Pt Fe Pt Fe Pt Fe Sn Sn Sn Sn Sn Sn Sn Sn Sn Sn Sn Sn Sn Sn Sn Sn", "substrate_atoms": 40, "positions_from_the_learned_potential_A": [[-1.36, 4.09, 7.32], [-2.73, 2.73, 9.17], [-1.36, 4.09, 11.03], [-2.73, 2.73, 12.88], [-1.36, 4.09, 14.74], [-2.73, 2.73, 16.59], [-1.36, 4.09, 18.44], [-2.73, 2.73, 20.3], [-1.36, 6.82, 7.32], [-2.73, 5.45, 9.17], [-1.36, 6.82, 11.03], [-2.73, 5.45, 12.88], [-1.36, 6.82, 14.74], [-2.73, 5.45, 16.59], [-1.36, 6.82, 18.44], [-2.73, 5.45, 20.3], [-4.09, 4.09, 7.32], [0.0, 0.0, 9.17], [-4.09, 4.09, 11.03], [0.0, 0.0, 12.88], [-4.09, 4.09, 14.74], [0.0, 0.0, 16.59], [-4.09, 4.09, 18.44], [0.0, 0.0, 20.3], [1.36, 4.09, 7.32], [-0.0, 2.73, 9.17], [1.36, 4.09, 11.03], [-0.0, 2.73, 12.88], [1.36, 4.09, 14.74], [-0.0, 2.73, 16.59], [1.36, 4.09, 18.44], [-0.0, 2.73, 20.3], [-1.36, 1.36, 7.32], [-0.0, 5.45, 9.17], [-1.36, 1.36, 11.03], [-0.0, 5.45, 12.88], [-1.36, 1.36, 14.74], [-0.0, 5.45, 16.59], [-1.36, 1.36, 18.44], [-0.0, 5.45, 20.3], [-2.02, 3.48, 31.08], [2.02, 4.73, 31.07], [1.43, 3.54, 28.28], [-1.43, 4.66, 28.3], [-1.62, 3.56, 25.25], [1.63, 4.63, 25.25], [-4.46, 4.18, 22.32], [-1.47, 3.77, 22.31], [-0.66, 6.2, 31.08], [0.66, 2.0, 31.07], [0.07, 0.82, 28.28], [-2.79, 1.93, 28.3], [-0.8, 6.57, 25.26], [-4.64, 4.35, 25.26], [1.46, 4.42, 22.31], [-1.0, 6.74, 22.32]], "relaxed_positions_A": [[-1.36, 4.09, 7.32], [-2.73, 2.73, 9.17], [-1.36, 4.09, 11.03], [-2.73, 2.73, 12.88], [-1.36, 4.09, 14.74], [-2.72, 2.71, 16.6], [-1.37, 4.09, 18.43], [-2.78, 2.76, 20.26], [-1.36, 6.82, 7.32], [-2.73, 5.45, 9.17], [-1.36, 6.82, 11.03], [-2.73, 5.45, 12.88], [-1.36, 6.82, 14.74], [-2.73, 5.45, 16.58], [-1.36, 6.81, 18.44], [-2.73, 5.45, 20.37], [-4.09, 4.09, 7.32], [0.0, 0.0, 9.17], [-4.09, 4.09, 11.03], [0.0, 0.0, 12.88], [-4.09, 4.09, 14.74], [-0.01, 0.02, 16.6], [-4.09, 4.1, 18.44], [0.05, -0.03, 20.26], [1.36, 4.09, 7.32], [0.0, 2.73, 9.17], [1.36, 4.09, 11.03], [0.0, 2.73, 12.88], [1.36, 4.09, 14.74], [-0.02, 2.71, 16.6], [1.37, 4.09, 18.43], [0.02, 2.79, 20.26], [-1.36, 1.36, 7.32], [0.0, 5.45, 9.17], [-1.36, 1.36, 11.03], [0.0, 5.45, 12.88], [-1.36, 1.36, 14.74], [0.02, 5.47, 16.6], [-1.36, 1.36, 18.53], [-0.02, 5.39, 20.26], [-2.02, 3.47, 31.07], [2.02, 4.72, 31.05], [1.43, 3.54, 28.27], [-1.43, 4.65, 28.28], [-1.75, 3.52, 25.31], [1.75, 4.67, 25.31], [-4.54, 4.2, 22.36], [-1.49, 3.72, 22.36], [-0.66, 6.2, 31.07], [0.65, 1.99, 31.05], [0.07, 0.81, 28.27], [-2.79, 1.92, 28.28], [-0.77, 6.44, 25.32], [-4.68, 4.47, 25.32], [1.49, 4.47, 22.36], [-0.92, 6.71, 22.36]], "largest_force_eV_per_A": 0.033}, "notes_on_the_results": {"warnings": ["The joined cell has rearranged, moving an atom of Sn in Sn by 2.4 Å, and another search could end elsewhere.", "In the joined cell, through much of the slab of Sn, some distances between neighbours have changed by about 0.4 Å beyond any strain, so it may no longer have the structure that is named."]}, "run_times": ["structure search with the learned potential PET-MAD and D3 (56 atoms): 90 s on 16 vCPUs (Intel Xeon).", "r²SCAN+rVV10 relaxation of a slab in our DFT code, 6 runs (16 to 56 atoms): 22 to 1,186 s each on 16 vCPUs (AMD EPYC).", "r²SCAN+rVV10 single point of a slab in our DFT code, 5 runs (16 to 56 atoms): 17 to 296 s each on 16 vCPUs (AMD EPYC, Intel Xeon)."]}